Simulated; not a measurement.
{"formula": "KLaMgS3", "space_group": "Pnma", "property": "Bader charges", "method": {"name": "r²SCAN+rVV10, with Bader's analysis of the density", "program": "our DFT code", "known_error": "In our tests on over 100 crystals, our DFT code's and VASP's mean charges of an element differed by 0.01 e in the median, and by about 0.3 e at most, in perchlorates, where our DFT code's match a calculation with all the electrons."}, "notes": ["Sites are numbered by element in the order of the structure's list, and are given only where an element's atoms differ by 0.05 e or more.", "A Bader charge is not an oxidation state: in a salt it's usually smaller, and in an alloy it also counts how the atoms share the space.", "Our own script averages the atoms' charges, and gives any maximum of the density on a bond between two like atoms of a non-metal or metalloid to those atoms.", "The remaining notes are on the crystal's structure and ground state.", "The gap in r²SCAN+rVV10 is typically 20 to 30% too narrow, by our tests."], "values": {"mean_charges_e": {"K": 0.82, "La": 1.94, "Mg": 1.66, "S": -1.47}, "charges_of_unlike_sites_e": {"S1": -1.43, "S2": -1.54, "S3": -1.45}, "mean_basin_volumes_Å3": {"K": 21.0, "La": 21.3, "Mg": 6.0, "S": 34.0}}, "structure": {"cell": {"a": 11.508, "b": 4.305, "c": 12.127}, "sites": [["K", "4c", 0.16, 0.25, 0.0041], ["La", "4c", 0.0185, 0.25, 0.6697], ["Mg", "4c", 0.2431, 0.25, 0.2887], ["S", "4c", 0.1115, 0.25, 0.4428], ["S", "4c", 0.2838, 0.25, 0.6981], ["S", "4c", 0.4478, 0.25, 0.3271]], "relaxed_in": "r²SCAN+rVV10", "starting_structure": "a calculated one from the Open Quantum Materials Database"}, "ground_state": {"method": "r²SCAN+rVV10", "program": "our DFT code", "energy_above_hull_meV_per_atom": 41, "magnetic_order": "none"}, "run_times": {"this_property": ["Our DFT code, r²SCAN+rVV10 single point with Bader charges (24 atoms, 84 k-points): 28 s on 16 vCPUs (Intel Xeon)."]}}